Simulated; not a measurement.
{"property": "core-level binding energies and their shifts (XPS)", "surface": "bare C54-TiSi₂(001)", "species": "HBr (hydrogen bromide), adsorbed whole. Its Br is bonded to 1 Ti of the surface.", "structure_from": "r²SCAN+rVV10 in our DFT code relaxed it, after a search with a learned potential. It's the lowest structure found in which the adsorbate stays whole, but the search also met a lower product of a reaction. In that functional it lies at -0.59 eV from the clean slab and the free adsorbate.", "series": ["Core levels after adsorption of the hydrides of Ge, As, Se and Br on bare C54-TiSi₂(001), changing the element", "Core levels after adsorption of the hydrogen halides on bare C54-TiSi₂(001), changing the halogen", "Core levels after adsorption of HBr on bare silicides and aluminides, changing the compound"], "slab": "The slab was cut from the bulk crystal, with 4 atomic layers. The lowest 2 are held at the bulk's places. Here its cell has 32 Ti, 64 Si, Br and H in all, on 1.57 nm², which makes 0.64 of the added species per nm². This four-layer slab takes a slight (2×1) distortion, which is calculated and not a measured one. The clean face is metastable, as a rearranged form of a slab of 96 atoms lies about 1.1 eV lower in r²SCAN+rVV10.", "definition": "A binding energy is the energy that takes one electron out of that atom's core shell, with the other electrons relaxed and the nuclei held, as in the main line of an X-ray photoelectron spectrum (XPS). It counts from the Fermi level. For a shift from a gas, the clean face's work function is added. A shift is this line less the other, so that a positive one is a higher binding energy. Its initial-state part is the change in the depth of the shell's Kohn–Sham level without a hole, and its final-state part is the rest, which is negative where the hole is better screened. Satellites, multiplets and vibrations are left out.", "method": "Plane-wave PAW DFT in VASP 6.6.1, in r²SCAN, RPBE and PBEsol, all on that one structure, with a cutoff of 450 eV, real-space projectors, Gaussian smearing of 0.15 eV, a Γ-centred 3×3 mesh, and the Coulomb kernel cut off across the vacuum. The PAW files are Ti_sv, Si_GW, Br_GW and H. Each energy is the difference of two self-consistent total energies, with and without the hole (ΔSCF). The hole is spherical and has no spin, and the rest of the core is frozen. The runs have no spin. The electron goes to the Fermi level. Our own classical correction, for a charge and its mirror image with the calculated dipole, takes out the repulsion of the hole's periodic images. Charges are Bader's, from critic2, and count the hole's own. They're only a rough guide to a shift, since a hole makes its atom's basin swell, and the border between two atoms of one element moves easily. So a species' gain of Bader electrons overstates what the hole draws from the slab, most of all where its atom is bonded to the surface. A bond here is a distance within about 0.4 Å of the sum of two covalent radii.", "scale": "The calculation gives only differences, so each functional is made to match one measured line of each element, which no shift depends on: Br 3d5/2 at 77.36 eV in HBr gas (as given by Beach, 1985); Ti 2p3/2 at 453.8 eV from the Fermi level in titanium (as given by the X-Ray Data Booklet); Si 2p3/2 at 107.1 eV in SiH4 gas (our estimate from the 107.3 eV that Ozaki et al., 2016 give for Si 2p, which we take for the doublet's centre).", "known_errors": "Our lab check was on faces of metals, clean and with atoms or small molecules. r²SCAN missed 19 measured shifts of the substrate's own top atoms by 0.07 eV on average, or 20% of their mean size (RPBE by 0.06 eV and PBEsol by 0.06 eV), and by 0.1 at most, and had the right sign in 15 of the 15 of 0.2 eV or more. It missed 34 binding energies by 0.20 eV on average, or 0.05% (RPBE by 0.26 eV and PBEsol by 0.27 eV), and by 0.7 at most. In a change of those from one species or surface to another it missed by 0.29 eV, or 23% of the changes' mean size. That met our own marks. It had no case like this one, with such a species on this sort of substrate, so these values' errors may be larger. The scale of Ti is set in a metallic crystal, and carries over to other materials less well. On such scales r²SCAN's binding energies of gases were off from measurements by -0.1 to +0.1 eV for Sn, -1.2 to -0.3 eV for Ti, -1.1 to -0.3 eV for Cr, +0.3 to +0.4 eV for Fe and +0.2 to +0.9 eV for Co (at most 0.3%), and no other element was tested. A distance between such a line and another element's has that error too, and shifts between like compounds should be surer. On the molecules by which we chose the PAW files, r²SCAN's shifts differed on average from those of all-electron PySCF, whose whole core relaxes, by 0.08 eV for Br (3%; 4 molecules; 0.01 eV in the final-state part alone), 0.09 eV for Ti (3%; 3 molecules; 0.10 eV in the final-state part alone) and 0.18 eV for Si (7%; 6 molecules; 0.11 eV in the final-state part alone). In tests on Al, Cu or Ru, a line moved by 0.02 eV on average and 0.07 at most with the holes twice as far apart, at the same coverage (6 holes, in PBEsol); by 0.01 eV on average and 0.02 at most with a finer k-mesh (6 holes, in PBEsol); by 0.04 eV on average and 0.14 at most with a cutoff of 600 eV and exact projectors (6 holes, in r²SCAN). At the top of a tall species the holes' distance moved one by 0.11 eV. No thicker slab of a metal was tested. No shift of a surface species from a free molecule was checked against measurements, and such a one also has the error of the face's vacuum level. The lines are for this coverage, and include the field of the species in the other cells. In three PBEsol tests outside metals, a quarter of the coverage moved a line by 0.14 to 0.37 eV, or 14 to 27% of the species' change to the vacuum level. A line also depends on its structure: bonds 0.02 Å shorter moved one molecule's Hf 4f by 0.22 eV.", "substrate": {"about": "Its own lines are of a hole in a supercell of 108 atoms of the bulk crystal, at the slab's calculated lattice. The scales' crystals have lattices of their own, so even a pure metal's line can differ a little from the one that sets its scale.", "binding_energy_eV": {"Ti 2p3/2": {"r²SCAN": 453.35, "RPBE": 453.39, "PBEsol": 453.36}, "Si 2p3/2": {"r²SCAN": 98.97, "RPBE": 99.08, "PBEsol": 99.16}}, "clean_face's_work_function_eV": {"r²SCAN": 3.76, "RPBE": 3.66, "PBEsol": 3.84}, "work_function_with_the_species_in_r²SCAN_eV": 3.52}, "lines": [{"line": "Br 3d5/2", "atom": "Br1", "which_is": "Br in HBr, bonded to H, and to Ti of the surface", "atoms_like_it_with_itself": 1, "bond_lengths_ang": {"H": [1.44], "surface Ti": [2.76]}, "height_over_the_clean_face's_outermost_heavy_atom_ang": 2.7, "binding_energy_eV": {"r²SCAN": 71.14, "RPBE": 71.05, "PBEsol": 71.05}, "shifts": [{"from": "free HBr's Br bonded to H", "eV": {"r²SCAN": -2.46, "RPBE": -2.65, "PBEsol": -2.47}, "initial-state_part_in_r²SCAN_eV": 1.1, "final-state_part_in_r²SCAN_eV": -3.56}], "in_r²SCAN": {"bader_charge_without_and_with_the_hole_e": [-0.18, 0.16], "species'_gain_of_bader_electrons_with_the_hole": 0.78, "correction_for_the_hole's_images_already_included_eV": 0.0}}, {"line": "Ti 2p3/2", "atom": "Ti2", "which_is": "surface Ti bonded to 8 Si, and to Br of the species", "atoms_like_it_with_itself": 1, "bond_lengths_ang": {"Si": "2.55 to 2.88", "species Br": [2.76]}, "height_over_the_clean_face's_outermost_heavy_atom_ang": 0.0, "binding_energy_eV": {"r²SCAN": 453.86, "RPBE": 453.86, "PBEsol": 453.84}, "shifts": [{"from": "the substrate's own line", "eV": {"r²SCAN": 0.51, "RPBE": 0.47, "PBEsol": 0.48}, "initial-state_part_in_r²SCAN_eV": 0.87, "final-state_part_in_r²SCAN_eV": -0.36}], "in_r²SCAN": {"bader_charge_without_and_with_the_hole_e": [1.25, 0.84], "correction_for_the_hole's_images_already_included_eV": 0.0}}], "agreement_of_the_functionals": {"shifts_whose_sign_they_agree_on": 2, "shifts_whose_sign_they_disagree_on": 0, "their_mean_span": "0.12 eV, or 8% of the shifts' mean size"}, "clean_face's_top_atoms'_binding_energies_in_r²SCAN_eV": ["Ti bonded to 8 Si, 0.1 Å deep: 453.74", "Ti bonded to 10 Si, 2.2 Å deep: 453.35", "Ti bonded to 10 Si, 2.1 Å deep: 453.68"], "structure": {"about": "In Å, with z along the outward normal. The atoms with lines are numbered, and the rest of the species and the slab's nearest atoms follow.", "cell_ang": [[12.547, 0.0, 0.0], [-1.763, 12.492, 0.0], [0.0, 0.0, 20.0]], "atoms": ["Br1 0.00 0.00 0.00", "Ti2 -0.13 -0.09 -2.76", "H -1.23 -0.60 0.44", "Si -0.55 1.22 -4.90", "Si 0.39 -1.40 -4.95", "Si 0.74 -2.55 -2.84", "Si 1.77 1.84 -2.75", "Si -2.83 0.60 -2.83", "Si 2.64 -0.54 -2.76", "Si -0.98 2.61 -2.75", "Si -1.78 -2.44 -2.82", "Ti -2.30 -0.92 -4.87", "Ti 2.18 0.65 -4.97"]}, "run_times": ["the ground state of a slab in VASP, in PBEsol and then RPBE and then r²SCAN (98 atoms): 3,396 s on 16 vCPUs (Intel Xeon).", "a core hole of a slab in VASP, in PBEsol and then RPBE and then r²SCAN, 2 runs (98 atoms): 3,086 to 4,105 s each on 16 vCPUs (AMD EPYC)."]}